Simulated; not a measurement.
{"material": "amorphous C₇₅H₂₅ at 2.711 g/cm³", "family": "covalent amorphous films", "design": {"base": "C", "second": "H", "second_percent": 25, "third": null, "third_percent": 0, "fourth": null, "fourth_percent": 0, "packing": 93}, "nominal_atomic_percent": {"C": 75.0, "H": 25.0}, "method": "One cell of this glass, which learned potentials quenched from the melt and DFT then relaxed. One cell's values scatter about the glass's. Springs hindered gas molecules from forming while it was hot, and where there is Si they also hinder any O from bonding to C or H. The density is an input. So fast a quench leaves far more dangling bonds than a real film has, and the composition may really crystallise or unmix. VASP then calculated the cells in r²SCAN+rVV10 at one k-point, without spin. A cell counts as relaxed if no force is over 0.15 eV/Å. A learned potential proposes how the ions follow a strain or a field, and directions in which it slides are pinned. That can leave one cell's modulus a fifth too high. The moduli are Voigt's averages, an upper bound. Neighbours are counted within 0.4 Å of the sum of their covalent radii but not across four-membered rings, and their means are over the atoms other than hydrogen. The mean bond length averages each kind of bond's median, and leaves out bonds to hydrogen. The formation energy is from the elements' crystals and molecules, whose runs had their own cutoff and k-meshes, with no correction. The electrons' responses are plain r²SCAN's. The spectrum is of independent electrons on a finer mesh, with the empty bands raised by HSE06's shift. The index is at 633 nm, from ε∞ in a finite field, with that spectrum's dispersion. A defect's absorption can pull a cell's index below √ε∞.", "check_against_measurements": {"summary": "Against measurements on deposited films, at their measured densities, this method's mean error, and its root-mean-square error in a change, were: Young's modulus 15% high and 31% (9 cases, and 4 with no value); index 31% high and 76% (10 cases, and 7 with no value); dielectric constant κ 4% low and 23% (13 cases, and 1 with no value). Over amorphous materials of all sorts, they were 1% high and 2% for 50 bond lengths, and 1% high and 13% for 53 coordination numbers. The index did no better than predicting no change. No formation energy or thermal conductivity was compared.", "properties": {"Young's modulus": {"bar": "missed, with an error in a change of 31%, against a bar of 22% and 143% for predicting no change", "least_change_taken_as_resolved": "37%"}, "dielectric constant κ": {"bar": "missed, with an error in a change of 23%, against a bar of 15% and 40% for predicting no change", "least_change_taken_as_resolved": "27%"}, "mean bond length": {"bar": "missed, with an error in a change of 2.7% among films, against a bar of 2% and 22% for predicting no change", "least_change_taken_as_resolved": "4%"}, "mean coordination number": {"bar": "missed, with an error in a change of 13% (15% among films), against a bar of 10% and 69% for predicting no change", "least_change_taken_as_resolved": "17%"}}, "failed": {"refractive index": "an error in a change of 76%, against a bar of 3.5% and 18% for predicting no change"}}, "atoms_in_the_cell": {"C": 90, "H": 30}, "density_g_per_cm3": 2.711, "youngs_modulus_gpa": 508.928, "mean_coordination": 3.689, "mean_bond_length_angstrom": 1.511, "formation_energy_ev_per_atom": 0.402, "pressure_gpa": 17.965, "bulk_modulus_gpa": 292.776, "shear_modulus_gpa": 210.251, "hse06_gap_between_levels_at_gamma_ev": 0.315, "failures": ["It gave no response to a field. Its gap in r²SCAN is under 0.25 eV, which is too narrow for a finite field."], "structure_from_the_learned_potential": {"cubic_cell_side_angstrom": 8.796, "positions_angstrom": {"C": [[4.836, 3.978, 0.503], [4.051, 3.609, 1.653], [3.072, 7.584, 1.413], [4.794, 0.89, 0.774], [4.633, 6.349, 7.271], [2.884, 2.748, 6.331], [7.763, 2.349, 0.205], [2.816, 3.197, 1.339], [8.403, 6.802, 2.213], [2.108, 7.866, 5.512], [6.756, 4.443, 7.973], [7.476, 0.084, 7.451], [0.285, 1.787, 0.688], [8.408, 6.344, 7.732], [7.639, 7.954, 2.553], [1.525, 0.924, 7.454], [6.87, 2.582, 1.532], [8.326, 4.388, 3.029], [1.801, 3.019, 2.335], [7.09, 5.742, 7.221], [4.495, 3.562, 3.033], [7.343, 2.212, 5.815], [1.655, 8.707, 3.356], [8.758, 0.44, 1.02], [8.599, 3.702, 4.31], [1.521, 1.832, 8.672], [6.684, 1.298, 2.295], [1.531, 7.514, 4.329], [0.52, 2.469, 1.976], [8.666, 5.833, 0.341], [2.86, 8.698, 2.442], [5.765, 3.505, 7.195], [7.706, 0.302, 1.895], [7.195, 1.454, 7.944], [7.568, 8.62, 5.98], [5.982, 4.68, 0.408], [4.013, 0.574, 4.548], [2.359, 3.093, 8.713], [5.298, 0.567, 2.096], [3.07, 8.063, 8.742], [1.667, 8.322, 8.06], [1.263, 3.712, 4.627], [1.41, 4.713, 6.992], [1.715, 5.114, 4.341], [2.111, 6.426, 1.312], [0.69, 6.842, 1.121], [0.945, 6.171, 4.067], [1.557, 3.521, 6.107], [0.345, 4.453, 0.435], [6.964, 3.892, 2.441], [4.615, 3.46, 8.066], [5.217, 7.954, 2.618], [7.503, 6.109, 1.227], [0.493, 3.937, 1.927], [5.838, 3.769, 3.419], [0.839, 6.081, 6.815], [6.131, 5.577, 4.521], [1.802, 1.159, 4.269], [6.536, 7.663, 3.424], [2.704, 1.23, 6.555], [5.169, 1.202, 6.569], [8.395, 5.916, 3.41], [4.415, 5.355, 6.123], [8.112, 7.771, 8.158], [4.047, 2.971, 5.362], [3.459, 2.8, 7.736], [4.449, 7.003, 1.754], [6.598, 7.86, 8.226], [4.81, 1.582, 5.168], [7.52, 3.439, 5.094], [7.039, 6.361, 3.978], [7.754, 1.059, 5.262], [2.725, 0.448, 5.303], [5.131, 3.977, 5.892], [3.913, 1.249, 7.44], [2.639, 5.689, 0.07], [0.479, 8.098, 0.282], [3.972, 0.405, 8.629], [4.774, 6.089, 4.844], [8.068, 3.676, 8.373], [6.339, 2.106, 6.949], [4.165, 0.135, 3.198], [6.199, 4.122, 4.806], [6.556, 5.101, 1.61], [1.953, 7.221, 6.916], [5.945, 6.725, 7.515], [1.729, 4.477, 8.394], [3.576, 3.198, 4.006], [3.231, 6.785, 7.835], [2.177, 2.75, 3.765]], "H": [[0.794, 8.796, 2.721], [0.406, 6.183, 5.839], [2.167, 1.253, 0.541], [3.351, 5.137, 6.194], [0.812, 2.782, 6.427], [8.535, 3.47, 7.421], [0.607, 0.988, 6.882], [6.452, 8.44, 4.179], [4.74, 7.166, 4.962], [3.553, 5.254, 0.404], [4.245, 6.08, 2.292], [5.668, 1.802, 4.563], [8.403, 7.957, 5.762], [0.01, 2.048, 2.826], [7.235, 5.529, 6.177], [6.696, 8.03, 5.701], [5.3, 1.737, 0.366], [6.81, 1.514, 3.347], [5.91, 2.751, 1.127], [6.124, 8.34, 0.252], [0.887, 1.32, 4.82], [6.877, 6.848, 0.804], [4.973, 6.725, 0.85], [2.709, 5.318, 4.658], [2.197, 5.752, 2.156], [8.198, 1.027, 4.29], [5.809, 5.581, 2.206], [5.445, 0.16, 6.603], [2.738, 0.838, 1.901], [4.105, 5.837, 4.028]]}}, "structure_relaxed_by_dft": {"cubic_cell_side_angstrom": 8.796, "positions_angstrom": {"C": [[4.84, 3.98, 0.507], [4.058, 3.583, 1.654], [3.079, 7.588, 1.403], [4.8, 0.883, 0.777], [4.619, 6.354, 7.254], [2.893, 2.746, 6.335], [7.767, 2.365, 0.196], [2.812, 3.194, 1.337], [8.414, 6.802, 2.224], [2.093, 7.846, 5.52], [6.762, 4.445, 7.977], [7.47, 0.071, 7.442], [0.289, 1.781, 0.681], [8.401, 6.337, 7.73], [7.668, 7.977, 2.606], [1.53, 0.922, 7.448], [6.897, 2.571, 1.539], [8.33, 4.386, 3.028], [1.804, 3.023, 2.339], [7.082, 5.74, 7.222], [4.517, 3.54, 3.031], [7.342, 2.254, 5.828], [1.686, 8.708, 3.349], [8.732, 0.448, 1.001], [8.607, 3.705, 4.314], [1.523, 1.824, 8.667], [6.683, 1.296, 2.311], [1.531, 7.511, 4.324], [0.529, 2.461, 1.967], [8.662, 5.842, 0.348], [2.884, 8.707, 2.433], [5.771, 3.513, 7.194], [7.723, 0.313, 1.933], [7.204, 1.45, 7.971], [7.556, 8.65, 5.966], [5.984, 4.68, 0.422], [4.073, 0.487, 4.587], [2.353, 3.1, 8.714], [5.3, 0.562, 2.101], [3.062, 8.062, 8.731], [1.659, 8.319, 8.053], [1.268, 3.713, 4.63], [1.406, 4.703, 6.994], [1.714, 5.12, 4.342], [2.114, 6.437, 1.31], [0.695, 6.854, 1.125], [0.942, 6.173, 4.07], [1.545, 3.515, 6.113], [0.347, 4.462, 0.446], [6.97, 3.879, 2.436], [4.612, 3.48, 8.059], [5.218, 7.93, 2.61], [7.51, 6.125, 1.25], [0.497, 3.929, 1.923], [5.844, 3.709, 3.409], [0.816, 6.076, 6.809], [6.133, 5.596, 4.537], [1.85, 1.149, 4.271], [6.526, 7.664, 3.427], [2.713, 1.22, 6.554], [5.163, 1.213, 6.589], [8.398, 5.913, 3.415], [4.407, 5.362, 6.104], [8.116, 7.764, 8.154], [4.031, 2.998, 5.353], [3.453, 2.807, 7.737], [4.447, 6.989, 1.729], [6.593, 7.86, 8.22], [4.827, 1.518, 5.165], [7.519, 3.462, 5.094], [7.035, 6.365, 3.976], [7.775, 1.102, 5.272], [2.743, 0.414, 5.313], [5.13, 3.977, 5.88], [3.914, 1.273, 7.454], [2.628, 5.693, 0.073], [0.468, 8.087, 0.267], [3.965, 0.412, 8.641], [4.773, 6.099, 4.833], [8.061, 3.693, 8.38], [6.345, 2.113, 6.957], [4.193, 0.115, 3.185], [6.2, 4.14, 4.791], [6.558, 5.115, 1.628], [1.928, 7.205, 6.914], [5.927, 6.726, 7.524], [1.709, 4.482, 8.413], [3.57, 3.247, 4.025], [3.216, 6.784, 7.827], [2.189, 2.755, 3.773]], "H": [[0.82, 0.008, 2.727], [0.373, 6.153, 5.834], [2.174, 1.245, 0.523], [3.339, 5.145, 6.167], [0.812, 2.751, 6.406], [8.55, 3.507, 7.433], [0.612, 0.983, 6.874], [6.376, 8.414, 4.198], [4.723, 7.181, 4.958], [3.532, 5.244, 0.418], [4.237, 6.07, 2.273], [5.669, 1.801, 4.557], [8.351, 7.954, 5.693], [0.019, 2.035, 2.816], [7.21, 5.525, 6.175], [6.641, 8.134, 5.669], [5.315, 1.725, 0.366], [6.774, 1.525, 3.367], [5.937, 2.746, 1.133], [6.118, 8.344, 0.246], [0.92, 1.315, 4.802], [6.872, 6.867, 0.837], [4.966, 6.705, 0.82], [2.718, 5.318, 4.636], [2.203, 5.767, 2.16], [8.204, 1.067, 4.291], [5.818, 5.586, 2.233], [5.44, 0.171, 6.647], [2.759, 0.844, 1.884], [4.104, 5.833, 4.014]]}}, "run_times": ["melt and quenches on learned NEPs in LAMMPS, and an anneal on PET-MAD-S 1.6, 6 runs (120 atoms): 4,500 to 7,175 s each on 4 vCPUs (AMD EPYC, Intel Xeon).", "r²SCAN+rVV10 relaxation in VASP, 5 runs (120 atoms): 324 to 804 s each on 16 vCPUs (AMD EPYC, Intel Xeon).", "a step, with no result, 3 runs: 55 to 69 s each on 16 vCPUs (AMD EPYC).", "r²SCAN+rVV10 elastic constants in VASP, 5 runs (120 atoms): 614 to 943 s each on 16 vCPUs (AMD EPYC).", "HSE06 levels in VASP, 3 runs (120 atoms): 57 to 391 s each on 16 vCPUs (AMD EPYC, Intel Xeon).", "r²SCAN optical spectrum in VASP, 3 runs (120 atoms): 370 to 728 s each on 16 vCPUs (AMD EPYC)."]}